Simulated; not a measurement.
{"formula": "TlMnInCl4", "space_group": "P2_1/m", "property": "effective masses", "method": {"name": "r²SCAN+U+rVV10 without spin–orbit coupling or phonons, as the bare bands' conductivity masses, averaged over each edge's carriers at 300 K", "program": "The DFT code and BoltzTraP2 26.3.1", "known_error": "We have no test on magnets, whose masses depend strongly on the functional and the U."}, "notes": ["A carrier's mass is the harmonic mean over directions.", "The distance to the next band is the least at one k-point, among the states within 0.1 eV of the edge.", "The masses are averaged over magnetic domains.", "Spin–orbit coupling on its heavy atoms can change the masses markedly.", "The moments are held in their order, which a real crystal may have lost at 300 K. Another order, even of nearly the same energy, can halve or double a heavy mass.", "These masses can depend strongly on the U, and with the same U two codes differed by a quarter in one of our tests. Real carriers in such a crystal may hop as small polarons, which are left out.", "The remaining notes are on the crystal's structure and ground state.", "In our tests on five chlorides and bromides, the gap in r²SCAN with a U was up to 1.5 eV too narrow.", "With spin–orbit coupling a gap in r²SCAN+U+rVV10 is usually too narrow, so it needn't be nearer the real one than the gap without.", "r²SCAN+U+rVV10 can choose the wrong magnetic order, or give one to a crystal that really has none."], "caution": "The crystal's structure or ground state is in some doubt; see the notes after the results.", "structure": {"cell": {"a": 6.74, "b": 6.964, "c": 9.085, "beta": 110.12}, "sites": [["Tl", "2e", 0.1893, 0.25, 0.0265], ["Mn", "2e", 0.7967, 0.25, 0.2227], ["In", "2e", 0.301, 0.25, 0.5726], ["Cl", "2e", 0.555, 0.25, 0.3555], ["Cl", "2e", 0.6258, 0.25, 0.9484], ["Cl", "4f", -0.0376, 0.4924, 0.7072]], "relaxed_in": "r²SCAN+U+rVV10 (U = 1.7 eV on Mn)", "starting_structure": "a calculated one from the Alexandria database"}, "values": {"electron_mass_mₑ": 0.6, "electron_masses_by_direction_mₑ": {"along b": 0.5, "at 19° from a": 0.6, "at 19° from the normal to the ab plane": 0.77}, "electron_density_of_states_mass_mₑ": 0.93, "effective_density_of_conduction_states_at_300_K_per_cm3": 2.3e+19, "distance_to_the_next_conduction_band_of_its_spin_eV": 0.13, "hole_mass_mₑ": 2.2, "hole_masses_by_direction_mₑ": {"at 4° from c": 1.2, "along b": 2.5, "at 4° from the normal to the bc plane": 7.3}, "hole_density_of_states_mass_mₑ": 2.6, "effective_density_of_valence_states_at_300_K_per_cm3": 1e+20, "distance_to_the_next_valence_band_of_its_spin_eV": 0.0}, "ground_state": {"method": "r²SCAN+U+rVV10", "program": "dft", "energy_above_hull_meV_per_atom": 76, "magnetic_order": "antiferromagnetic"}, "notes_on_the_results": {"notes": ["The magnetic cell is twice as large as the crystal's primitive cell. That folds the bands, so the next band can be the same one, brought from another wavevector.", "The remaining notes are on the crystal's structure and ground state.", "The ground state's band edges weren't searched for again with spin–orbit coupling, so its gap with that may be too wide."]}, "run_times": {"this_property": ["r²SCAN+U+rVV10 single point with band energies, 6 runs (28 atoms, 48 k-points, spin-polarised): from 70 s (bands at 38 k-points) to 6.5 min (bands at 320 k-points) on 16 vCPUs, summing to 25 min.", "BoltzTraP2, band interpolation and Boltzmann transport (28 atoms, 12 bands, 644 irreducible k-points): 19 s on 4 vCPUs (AMD EPYC).", "Together these used 6.7 vCPU-hours."]}}